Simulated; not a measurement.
{"formula": "LiSc3Ru2", "space_group": "P4/mmm", "property": "relaxed structure and formation energy", "method": {"name": "r²SCAN", "program": "dft", "known_error": "On alloys and other crystals with few anions or none in our tests, it missed measured formation enthalpies by 0.05 eV per atom and volumes by 1.5% on average. Its competing phases and elements may have used any of our builds. Put on one zero, their energies agreed within 0.13 meV per atom in nine of ten, but about one magnetic run in fifty ended in another state."}, "notes": ["A learned potential took the relaxation's first steps, and DFT finished it. No distortion of lower symmetry was looked for, except any that an order of spins or orbitals brings, so the crystal may be unstable against one.", "The hull is built from a list of measured and predicted phases of these elements, in the same method. Most of those were relaxed by a learned potential and then loosely by DFT, which in a few left the potential's cell as it was.", "In our tests the cohesive energies of 22 transition metals missed by 0.4 eV per atom on average, and a compound carries its elements' errors in proportion.", "The states at the Fermi level are averaged over about 0.1 eV.", "A label such as Sc1 counts that element's sites, in the structure's order.", "The formation energy is relative to bcc Li, hcp Sc (ferromagnetic in r²SCAN, unlike the real metal; the moments lower that metal by about 40 meV per Sc atom) and hcp Ru.", "Our list of phases has no other structure of this formula, so none was compared."], "structure": {"cell": {"a": 3.223, "c": 10.838}, "sites": [["Li", "1a", 0, 0, 0], ["Sc", "1d", 0.5, 0.5, 0.5], ["Sc", "2h", 0.5, 0.5, 0.2155], ["Ru", "2g", 0, 0, 0.3467]], "relaxed_in": "r²SCAN", "before_relaxation": {"source": "a calculated one from the Open Quantum Materials Database", "space_group": "P4/mmm", "cell": {"a": 3.229, "c": 10.641}, "sites": [["Li", "1a", 0, 0, 0], ["Sc", "1d", 0.5, 0.5, 0.5], ["Sc", "2h", 0.5, 0.5, 0.208], ["Ru", "2g", 0, 0, 0.3434]]}}, "values": {"formation_energy_eV_per_atom": -0.452, "energy_above_hull_meV_per_atom": 18, "cohesive_energy_eV_per_atom": 4.83, "band_gap_eV": 0.0, "states_at_fermi_level_per_eV_per_atom": 0.48, "unenhanced_sommerfeld_coefficient_mJ_per_K2_per_mol_of_atoms": 1.13, "density_g_per_cm3": 5.07, "volume_Å3_per_atom": 18.77, "magnetic_order": "none", "dimensions_of_bonding": 3, "is_polar": false, "nearest_neighbours_Å": {"Sc–Ru": 2.69, "Li–Li": 3.22}, "neighbours": {"Li": "4 Li at 3.22 Å and 8 Sc at 3.26 Å [cuboctahedron]", "Sc1": "8 Ru at 2.82 Å and 6 Sc (2 at 3.08 and 4 at 3.22 Å)", "Sc2": "4 Ru at 2.69 Å, 5 Sc (1 at 3.08 and 4 at 3.22 Å) and 4 Li at 3.26 Å", "Ru": "8 Sc (4 at 2.69 and 4 at 2.82 Å)"}, "shortest_distances_of_other_pairs_Å": {"Ru–Ru": 3.22, "Li–Ru": 3.76}, "lowest_mixture_of_other_formulas": [{"formula": "Sc3Ru2", "space_group": "I4/mmm", "share_of_atoms": 0.833, "formation_energy_eV_per_atom": -0.564, "structure_is_by_analogy": true}, {"formula": "Li", "share_of_atoms": 0.167}], "energy_above_that_mixture_meV_per_atom": 18}, "notes_on_the_results": {"notes": ["The relaxed crystal is itself among the listed phases, one from OQMD.", "No lower state came from starting with parallel spins."]}, "run_times": {"relaxation_and_ground_state": ["The learned potential PET-MAD, first guess at the structure, which DFT may not use (6 atoms): 11 s on 4 vCPUs (Intel Xeon).", "r²SCAN single point, 5 runs (6 atoms): from 7 s (288 k-points, light settings) to 14 s (288 k-points, spin-polarised, light settings) on 4 vCPUs (Intel Xeon 6975P-C), summing to 51 s.", "r²SCAN relaxation, 2 runs (6 atoms, 6 steps): 22 s (324 k-points) and 25 s (726 k-points) on 4 vCPUs (Intel Xeon).", "r²SCAN single point with band energies (6 atoms, 392 k-points, bands at 196 k-points): 3 s on one H100 GPU.", "Together these used 7.3 vCPU-minutes and 3 s of an H100."]}}